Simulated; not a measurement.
{"material": "amorphous Ta₆₅Ga₃₅ oxide", "nominal_atomic_percent": {"Ga": 11.11, "O": 68.25, "Ta": 20.63}, "how_its_cells_were_made": "The learned potential PET-MAD-S 1.6 cooled 6 melts of about 101 atoms (starting temperature 3900 to 4500 K) at 85 to 98 K/ps, with its pressure corrected to DFT's, to 45% of their starting temperature, and then to 300 K in a few ps. VASP, in r²SCAN+rVV10 without spin, then relaxed each glass's atoms and volume at 0 K. Springs kept the hot anions from pairing. So fast a quench leaves more disorder than a real glass has, and the composition may really crystallise or unmix.", "cell": "Number 5 of 6. One cell's values scatter about the glass's.", "atoms_in_the_cell": {"Ga": 11, "O": 69, "Ta": 21}, "structure": {"method": "A learned potential's quench, last relaxed in r²SCAN+rVV10 by our DFT code.", "cubic_cell_side_angstrom": 11.123, "positions_angstrom": {"Ga": [[10.93, 9.41, 9.3], [5.89, 6.23, 5.08], [6.63, 8.57, 3.87], [6.67, 0.21, 5.39], [8.15, 9.24, 1.33], [5.4, 1.39, 8.71], [8.91, 6.25, 3.85], [0.01, 2.47, 9.26], [7.43, 4.82, 9.31], [8.57, 9.62, 6.42], [10.76, 1.0, 3.65]], "O": [[6.11, 1.74, 4.55], [3.75, 10.18, 3.49], [7.6, 9.9, 4.69], [9.68, 3.51, 1.34], [9.26, 9.26, 8.44], [9.6, 1.91, 10.23], [0.28, 6.6, 7.2], [7.19, 1.15, 8.89], [1.92, 11.08, 1.38], [1.13, 2.19, 3.35], [0.5, 7.73, 9.53], [7.66, 4.88, 0.0], [1.81, 3.9, 1.77], [8.98, 4.5, 4.32], [8.05, 0.24, 6.64], [6.14, 4.34, 5.3], [4.98, 4.22, 0.97], [8.18, 2.6, 6.06], [1.14, 4.42, 5.43], [6.08, 6.79, 0.43], [7.53, 7.12, 4.74], [3.44, 1.77, 1.49], [7.04, 8.93, 7.33], [10.83, 1.19, 1.54], [5.41, 6.56, 6.87], [8.33, 8.28, 10.88], [10.16, 5.38, 10.11], [3.96, 7.04, 9.45], [4.55, 10.88, 8.68], [10.2, 9.01, 5.93], [1.98, 8.2, 5.05], [1.63, 5.59, 10.78], [5.51, 0.61, 1.73], [1.36, 8.06, 1.74], [5.91, 8.69, 9.53], [2.17, 5.7, 3.37], [8.44, 11.01, 0.96], [1.22, 2.32, 10.6], [0.39, 4.02, 8.28], [10.4, 1.4, 7.92], [9.74, 8.69, 2.05], [4.02, 3.57, 3.67], [5.0, 8.11, 4.7], [2.79, 2.6, 5.5], [3.87, 4.38, 6.7], [10.99, 10.05, 10.98], [4.75, 2.09, 10.24], [1.82, 2.0, 7.75], [10.99, 0.93, 5.48], [6.58, 8.87, 2.12], [7.2, 2.27, 0.5], [8.99, 1.73, 3.36], [5.15, 2.08, 7.05], [4.12, 9.54, 0.47], [2.41, 5.34, 8.22], [5.18, 10.42, 6.07], [6.9, 3.67, 2.68], [3.65, 8.62, 7.11], [3.5, 6.83, 1.06], [7.88, 6.47, 8.65], [0.2, 10.42, 3.32], [8.4, 3.61, 8.45], [2.46, 10.82, 5.86], [0.78, 10.24, 8.01], [8.26, 6.07, 2.12], [10.94, 5.98, 1.63], [5.58, 6.05, 3.22], [5.6, 4.64, 9.01], [10.57, 6.75, 4.31]], "Ta": [[9.0, 1.62, 0.82], [1.73, 6.13, 1.56], [6.34, 5.31, 1.74], [4.62, 7.76, 11.06], [0.26, 7.63, 5.68], [0.66, 5.94, 9.21], [9.46, 5.2, 0.75], [5.36, 2.35, 0.81], [5.17, 9.43, 7.78], [8.53, 1.87, 7.79], [1.06, 0.5, 6.81], [1.94, 3.8, 6.99], [3.82, 10.87, 1.76], [7.9, 3.04, 4.23], [1.48, 1.99, 1.27], [0.23, 9.55, 1.65], [3.51, 9.3, 5.22], [4.8, 2.98, 5.45], [7.8, 8.21, 9.14], [2.17, 3.8, 3.8], [4.4, 5.69, 8.13]]}}, "density": {"method": "The volume that VASP's r²SCAN+rVV10 gave after the learned potential's quench.", "known_error": "It was 4% from the measured density (root mean square) in 45 oxide glasses and dense films.", "g_per_cm3": 6.84}, "thermal_conductivity": {"method": "Calculated by the harmonic theory of Allen and Feldman, in r²SCAN+rVV10 without spin, by our plane-wave PAW DFT code. That relaxed the cell's atoms again at its volume, to 0.003 eV/Å, and found its force constants by perturbation theory, at 500 eV and Γ. They were interpolated to 4×4×4 wavevectors, with the long-ranged forces of the Born charges. A mode's diffusivity sums its couplings to the others by the heat flux, and we gave that sum's delta function a Gaussian's standard deviation of 1.1 meV, which is four spacings of the lower half of the modes. The modes have Bose–Einstein statistics, and the structure is frozen at every temperature. Anharmonicity, the long free paths of sound waves, any electrons' heat and a film's interfaces are left out.", "known_error": "It usually reads low, and it failed its check on films. For about 55 bulk oxide glasses at room temperature, it gave a median 0.8 of the measured value, and 0.65 to 1.1 for eight in ten. About a quarter of those were measured as diffusivities, which we multiplied by our own heat capacities. For 19 oxide and nitride films the median was 0.8 too, but that range was 0.5 to 1.6, and it predicted the changes between one laboratory's films no better than assuming none. In–Zn and In–Ga–Zn oxides read 0.45 to 0.75, and no oxide of Hf or Zr could be checked. Other temperatures are nearly unchecked, and the cold values can be much lower still, as Si₃N₄'s was at 100 K.", "at_300_k_w_per_m_k": 0.662, "along_x_y_and_z_at_300_k_w_per_m_k": [0.643, 0.665, 0.678], "by_temperature_w_per_m_k": {"100 K": 0.374, "150 K": 0.483, "200 K": 0.56, "250 K": 0.618, "300 K": 0.662, "400 K": 0.722, "500 K": 0.759, "600 K": 0.782}}, "dielectric_response": {"method": "Perturbation theory in r²SCAN+rVV10 by our DFT code, on a shifted 2×2×2 mesh, with the ions' part from the harmonic modes at Γ. One soft mode can dominate that part in a cell.", "known_error": "These weren't themselves checked against measurements. In 356 oxide cells both constants were a median 2% above those of a method in VASP, whose static constant erred by about 25% against measured oxides. That one was 1.6 to 1.8 times too high for five of nine films with much La or Zr, and only 0.4 to 0.6 of the four highest measured constants, those of Nb₂O₅, SrTa₂O₆, LaLuO₃ and a bismuth borate.", "electronic_dielectric_constant": 3.88, "static_dielectric_constant": 14.4, "mean_born_charges_e": {"Ga": 3.32, "O": -2.25, "Ta": 5.64}}, "run_times": ["r²SCAN+rVV10 relaxation, perturbation theory with a field and Allen–Feldman sums in our DFT code (101 atoms): 642 s on 16 vCPUs (AMD EPYC)."]}